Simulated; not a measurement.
{"formula": "CsNiF3", "space_group": "R-3m", "property": "surface energy and band edges", "of": {"face": "(1 0 -1 0)", "terminations": ["CsF0.5 (out of Cs3Ni3F), with half a plane of F at 0.26 Å, 0.5 F (out of 2 F) at 0.89 Å, half a plane of F at 1.02 Å, Cs2Ni1.5F (out of Cs3Ni3F) at 1.78 Å, F at 2.04 Å, half a plane of F at 2.53 Å, 1.5 F (out of 2 F) at 2.66 Å, 2 F at 2.79 Å, half a plane of F at 3.29 Å, Cs2.5Ni3F (out of Cs3Ni3F) at 3.55 Å and F at 3.81 Å beneath it as cut", "0.5 Cs (out of Cs3Ni3F), with half a plane of F at 0.26 Å, 0.5 F (out of 2 F) at 0.89 Å, half a plane of F at 1.02 Å, CsNi1.5 (out of Cs3Ni3F) at 1.77 Å, F at 2.04 Å, half a plane of F at 2.53 Å, 1.5 F (out of 2 F) at 2.66 Å, 2 F at 2.79 Å, half a plane of F at 3.29 Å, Cs2Ni3F0.5 (out of Cs3Ni3F) at 3.55 Å and F at 3.81 Å beneath it as cut"]}, "method": {"name": "r²SCAN+U (U = 2.4 eV on Ni) on a slab", "program": "dft", "known_error": "Magnets with a gap are untested, and on ten faces of other crystals ionisation energies were on average 0.8 eV too low in r²SCAN and 0.4 eV off in HSE06, and up to 1.7 and 1.1 too low. No slab in those tests had a U."}, "notes": ["The slab was started in the crystal's magnetic order, and no other was tried at the face.", "The band edges are the crystal's own, and leave out the face's states in the gap, which either side may hold.", "The moments are sizes, for each element's outermost atoms, however deep those lie. Each is within a sphere whose radius is about 0.4 of its atom's shortest bond, so a change in that bond at the face changes the value by that alone.", "The cut isn't flat, but goes round some atoms.", "The cut breaks 27.7 Cs–F (3.07 to 3.19 Å) and 2.9 Ni–F (2.05 Å) bonds per nm², for the two new faces together.", "The slab's two sides differ, so its energy and stress are their means, and any pair of numbers is in the order of the terminations.", "With a U, the d or f electrons at a face may have several states, and no other was sought.", "The slab is bare and stoichiometric. A learned potential (PET-OMat) chose its cut and starting positions, from which r²SCAN+U relaxed it, with its middle held. A reconstruction may have been missed.", "The remaining notes are on the crystal's structure and ground state.", "In our tests on five chlorides and bromides, the gap in r²SCAN with a U was up to 1.5 eV too narrow. We have tested no fluoride, whose gap may be several eV too narrow.", "r²SCAN+U can choose the wrong magnetic order, or give one to a crystal that really has none."], "values": {"mean_surface_energy_J_per_m2": 0.39, "ionisation_energy_eV": [5.97, 6.49], "electron_affinity_eV": [1.0, 1.52], "filled_surface_states_above_valence_top_eV": 0.31, "empty_surface_states_below_conduction_bottom_eV": 0.83, "mean_tensile_surface_stress_averaged_over_directions_N_per_m": 0.2, "outer_atoms_move_out_from_slab_middle_A": [{"Cs": -0.08, "F": -0.29}, {"Cs": -0.06}], "moment_within_spheres_of_topmost_atoms_μB": [{"Ni": 1.71}, {"Ni": 1.7}], "their_moment_within_spheres_in_the_crystal_μB": [{"Ni": 1.74}, {"Ni": 1.74}]}, "structure": {"cell": {"a": 6.149, "c": 22.292}, "sites": [["Cs", "3a", 0, 0, 0], ["Cs", "6c", 0, 0, 0.2147], ["Ni", "3b", 0, 0, 0.5], ["Ni", "6c", 0, 0, 0.3793], ["F", "9e", 0.5, 0, 0], ["F", "18h", 0.1421, 0.8579, 0.5595]], "relaxed_in": "r²SCAN+U (U = 2.4 eV on Ni)", "starting_structure": "a calculated one from the Materials Project", "slab": {"atoms": 270, "thickness_A": 16.0, "surface_cell": {"a": 6.15, "b": 44.59, "gamma": 90.0}}}, "ground_state": {"method": "r²SCAN+U", "program": "dft", "energy_above_hull_meV_per_atom": 0, "magnetic_order": "antiferromagnetic"}, "notes_on_the_results": {"notes": ["HSE06 wasn't run on this slab, and so gives no band edges, but it gives the crystal a gap of 6.10 eV."]}, "run_times": {"this_property": ["The learned potential PET-OMat, first guess at the structure, which DFT may not use (30 atoms): 10 s on 4 vCPUs (AMD EPYC).", "The learned potential PET-OMat, screening and relaxations of candidate slabs, 5 runs: from 9 s (at most 96 atoms) to 4.3 min (at most 200 atoms, 6 faces) on 16 vCPUs, summing to 13 min.", "r²SCAN+U single point, 15 runs (spin-polarised): from 21 s (60 atoms, 2 k-points, cell with vacuum) to 13 min (180 atoms, 4 k-points, cell with vacuum) on 16 vCPUs (AMD EPYC), summing to 44 min.", "r²SCAN+U single point, 3 runs (270 atoms, 4 k-points, spin-polarised, cell with vacuum): 10 to 12 min each on 32 vCPUs (AMD EPYC), summing to 33 min.", "r²SCAN+U relaxation in a fixed cell, 6 runs (spin-polarised, cell with vacuum): from 62 s (60 atoms, 6 k-points, 4 steps) to 2.8 min (90 atoms, 6 k-points, 5 steps) on 16 vCPUs (AMD EPYC), summing to 11 min.", "r²SCAN+U relaxation in a fixed cell, 3 runs (3 k-points, spin-polarised, cell with vacuum): from 5.2 min (180 atoms, 5 steps) to 18 min (270 atoms, 6 steps) on 32 vCPUs (AMD EPYC), summing to 30 min.", "r²SCAN+U single point with band energies, 3 runs (8 k-points, spin-polarised, cell with vacuum): from 3.7 min (90 atoms, bands at 14 k-points) to 9.7 min (150 atoms, bands at 17 k-points) on 16 vCPUs (AMD EPYC), summing to 18 min.", "r²SCAN+U single point with band energies (30 atoms, 16 k-points, bands at 1 k-point, spin-polarised): 21 s on 4 vCPUs (AMD EPYC).", "r²SCAN+U single point with band energies (270 atoms, 4 k-points, bands at 11 k-points, spin-polarised, cell with vacuum): 29 min on 32 vCPUs (AMD EPYC).", "HSE06 single point, 4 runs (spin-polarised): from 54 s (30 atoms, 16 k-points) to 3.5 min (90 atoms, 2 k-points, cell with vacuum) on 16 vCPUs (AMD EPYC), summing to 9.0 min.", "Together these used 75 vCPU-hours.", "These runs were for 5 cuts of its faces together."]}}